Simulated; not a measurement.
{"formula": "MgCoPdO4", "space_group": "Imma", "property": "magnetic ground state among collinear orders", "method": {"name": "r²SCAN+U (U = 2.3 eV on Co)", "program": "dft", "known_error": "On oxides and halides with a U in our tests, it told rightly whether a magnet has a net moment or is an antiferromagnet in 158 of 184, missed measured ordered moments by 0.3 μB on average, and gave an order to 10 of 11 that really have none. Its competing phases and elements may have used any of our builds. Put on one zero, their energies agreed within 0.13 meV per atom in nine of ten, but about one magnetic run in fifty ended in another state."}, "notes": ["The moments are spins alone, and a site's is that within a sphere whose radius is about 0.4 of its atom's shortest bond.", "A label such as O1 counts that element's sites, in the structure's order.", "In our tests on oxides, the gap in r²SCAN with a U missed measured ones by 0.5 eV on average, and was about as often too wide as too narrow."], "caution": "Some of these results are doubtful; see the notes after them.", "structure": {"cell": {"a": 5.886, "b": 6.019, "c": 8.754}, "sites": [["Mg", "4e", 0, 0.25, 0.6429], ["Co", "4c", 0.25, 0.25, 0.25], ["Pd", "4a", 0, 0, 0], ["O", "8h", 0, 0.0167, 0.229], ["O", "8i", 0.2288, 0.25, -0.0001]], "relaxed_in": "r²SCAN+U (U = 2.3 eV on Co)", "starting_structure": "a calculated one from the Alexandria database"}, "values": {"magnetic_order": "antiferromagnetic", "kind_of_order_is_decided_in_this_method": true, "net_moment_μB_per_formula_unit": 0.0, "site_moments_μB": {"Co": [2.6, -2.6], "O1": [0.11, -0.11], "O2": [0.04, -0.04]}, "list_of_orders": [{"order": "the ground state's order (spins opposed in none of the Co–Co pairs at 2.94 Å, all at 5.31 Å and none at 6.02 Å)", "energy_meV_per_magnetic_atom": -4.1}, {"order": "spins opposed in half of the Co–Co pairs at 2.94 Å, half at 5.31 Å and all at 6.02 Å", "energy_meV_per_magnetic_atom": -3.2}, {"order": "spins opposed in none of the Co–Co pairs at 2.94 Å, half at 5.31 Å and all at 6.02 Å", "energy_meV_per_magnetic_atom": -2.9}, {"order": "spins opposed in half of the Co–Co pairs at 2.94 Å, half at 5.31 Å and none at 6.02 Å", "energy_meV_per_magnetic_atom": -2.4}, {"order": "parallel spins", "energy_meV_per_magnetic_atom": 0}, {"order": "spins opposed in all of the Co–Co pairs at 2.94 Å, none at 5.31 Å and none at 6.02 Å", "energy_meV_per_magnetic_atom": 0.4}]}, "ground_state": {"method": "r²SCAN+U", "program": "dft", "energy_above_hull_meV_per_atom": 70}, "notes_on_the_results": {"notes": ["By their coarse meshes of k-points, the list's energies can be several meV off.", "Spins are parallel out to 2.94 Å, and opposed in all of the Co–Co pairs at 5.31 Å and in none at 5.89 Å. The spins form alternating (001) layers, 4.4 Å apart.", "This is the lowest state found from nine collinear starts. The list's distances and energies, per Co, are from rougher runs with fewer k-points, on the structure relaxed from parallel spins. With the full k-points, and relaxed only where that promised a gain, this state lies 4.1 meV per Co below parallel spins. Relaxing this order promised next to no gain, so its structure is the one to which the parallel start relaxed. The list leaves out further states, from +1.2 up.", "The electrons with a U may settle in several states, and this is the lowest that a search found in this cell."]}}